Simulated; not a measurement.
{"formula": "La6Ag3Au", "space_group": "P2_1/m", "property": "Mössbauer parameters", "of": {"nucleus": "197Au"}, "method": {"name": "r²SCAN", "program": "dft", "known_error": "Those of linear gold(I) were 11 to 38% too small, and those of square-planar gold(III) up to 1.9 mm/s off, most of all where the measured one is near zero."}, "notes": ["Spin–orbit coupling is left out, which can move the gradients at and beside Au. In our tests it moved some heavy elements' by next to nothing, and Bi's in Bi₂Se₃ by over half.", "Where the asymmetry is near 1, the signs and Vzz's axis say little.", "The line was fitted to shifts from −1.47 to +2.45 mm/s, so one outside that range may be further off."], "structure": {"cell": {"a": 9.621, "b": 5.147, "c": 12.53, "beta": 106.17}, "sites": [["La", "2e", 0.0352, 0.25, 0.1056], ["La", "2e", 0.1526, 0.25, 0.7275], ["La", "2e", 0.3962, 0.25, 0.3732], ["La", "2e", 0.6261, 0.25, 0.142], ["La", "2e", 0.6255, 0.25, 0.8686], ["La", "2e", 0.8004, 0.25, 0.4786], ["Ag", "2e", 0.0528, 0.25, 0.3577], ["Ag", "2e", 0.2817, 0.25, 0.9822], ["Ag", "2e", 0.8363, 0.25, 0.731], ["Au", "2e", 0.4113, 0.25, 0.6292]], "relaxed_in": "r²SCAN", "starting_structure": "a calculated one from the Alexandria database"}, "values": {"sites": {"Au": {"isomer_shift_mm_per_s": null, "quadrupole_splitting_mm_per_s": 1.71, "Vzz_1e21_V_per_m2": 14.2, "asymmetry": 0.91, "Vzz_axis": "at 35° to its shortest bond (to La)"}}}, "ground_state": {"method": "r²SCAN", "program": "dft", "energy_above_hull_meV_per_atom": 27, "magnetic_order": "none"}, "notes_on_the_results": {"notes": ["The parameters are for atoms at rest. Velocities are for the γ ray of 77.3 keV. The splitting has the sign of eQVzz, for the ground level's tabulated quadrupole moment Q of +547 mb (Stone, IAEA, INDC(NDS)-0833, 2021).", "At Au the isomer shift comes out as +6.92 mm/s.", "By Löwdin's projections in the DFT code, Au's d orbitals hold 9.53 electrons, and dxy + dx²−y² − (dxz + dyz)/2 − dz² is −0.01, with z along the axis of Vzz. These counts move charge from anions to cations, so they compare only between sites with like neighbours, and to about 0.03 electron. A positive imbalance makes Vzz more positive, but uneven p orbitals, which aren't counted, often outweigh it.", "The isomer shift is against a source in Pt, from the density at the nucleus by a straight line that is fitted to the measured shifts of 12 sites. It misses those by nearly a fifth of their range, so the shift isn't given as a value."]}, "run_times": {"this_property": ["r²SCAN single point with electric field gradients (20 atoms, 330 k-points): 2.6 min on 16 vCPUs (Intel Xeon).", "r²SCAN single point with electric field gradients on a coarser k-mesh as a check (20 atoms, 140 k-points): 3.7 min on 4 vCPUs (Intel Xeon).", "r²SCAN single point (20 atoms, 140 k-points): 1.8 min on 16 vCPUs (Intel Xeon).", "Together these used 84 vCPU-minutes."]}}